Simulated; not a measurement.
{"formula": "Ni2Cu5Zn2", "space_group": "Cm", "property": "Bader charges", "method": {"name": "r²SCAN, with Bader's analysis of the density", "program": "our DFT code", "known_error": "In our tests on over 100 crystals, our DFT code's and VASP's mean charges of an element differed by 0.01 e in the median, and by about 0.3 e at most, in perchlorates, where our DFT code's match a calculation with all the electrons."}, "notes": ["A Bader charge is not an oxidation state: in a salt it's usually smaller, and in an alloy it also counts how the atoms share the space.", "Our own script averages the atoms' charges, and gives any maximum of the density on a bond between two like atoms of a non-metal or metalloid to those atoms.", "Electrons between the atoms, as in an electride, count as an atom's unless the density has a maximum there."], "values": {"mean_charges_e": {"Ni": -0.15, "Cu": -0.04, "Zn": 0.26}, "mean_basin_volumes_Å3": {"Ni": 11.8, "Cu": 11.6, "Zn": 11.2}}, "structure": {"cell": {"a": 8.019, "b": 3.569, "c": 7.652, "beta": 108.59}, "sites": [["Ni", "2a", 0, 0, 0], ["Ni", "2a", 0.0017, 0, 0.3315], ["Cu", "2a", 0.0028, 0, 0.664], ["Cu", "2a", 0.3347, 0, 0.1117], ["Cu", "2a", 0.3373, 0, 0.4431], ["Cu", "2a", 0.6672, 0, 0.552], ["Cu", "2a", 0.6686, 0, 0.8904], ["Zn", "2a", 0.3373, 0, 0.7804], ["Zn", "2a", 0.6657, 0, 0.2209]], "relaxed_in": "r²SCAN", "starting_structure": "a calculated one from the Alexandria database"}, "ground_state": {"method": "r²SCAN", "program": "our DFT code", "energy_above_hull_meV_per_atom": 38, "magnetic_order": "none"}, "run_times": {"this_property": ["Our DFT code, r²SCAN single point with Bader charges (9 atoms, 864 k-points): 34 s on 16 vCPUs (AMD EPYC)."]}}